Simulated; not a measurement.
{"formula": "SrZnGe3", "space_group": "I4mm", "property": "plasma frequency and Fermi velocity", "method": {"name": "r²SCAN", "program": "The DFT code and BoltzTraP2 26.3.1", "known_error": "In our tests on 28 metals, its plasma frequencies missed the measured ones by 13% in the median and were mostly too high, most of all in the magnets Fe and FeSn, at 1.7 and 2.6 times the measured."}, "notes": ["BoltzTraP2 interpolated the bands from 452 irreducible k-points. The sums over the Fermi surface are at 300 K, without spin–orbit coupling. The plasma frequency is Drude's, unscreened. All electrons are taken to have one mean free path λ, which isn't calculated. Correlations that make electrons heavier are left out."], "structure": {"cell": {"a": 4.673, "c": 9.812}, "sites": [["Sr", "2a", 0, 0, 0], ["Zn", "2a", 0, 0, 0.3666], ["Ge", "2a", 0, 0, 0.622], ["Ge", "4b", 0, 0.5, 0.2492]], "relaxed_in": "r²SCAN", "starting_structure": "a calculated one from the Alexandria database"}, "values": {"plasma_frequency_eV": 6.44, "rms_fermi_velocity_1e5_m_per_s": 10.5, "resistivity_times_mean_free_path_1e-16_ohm_m2": 13.5, "lowest_plasma_frequency_eV": 2.3, "highest_plasma_frequency_eV": 7.71, "resistivity_times_mean_free_path_along_best_axis_1e-16_ohm_m2": 9.62, "resistivity_times_mean_free_path_along_worst_axis_1e-16_ohm_m2": 72.1}, "ground_state": {"method": "r²SCAN", "program": "dft", "energy_above_hull_meV_per_atom": 92, "magnetic_order": "none"}, "notes_on_the_results": {"notes": ["The plasma frequency is 7.71 eV in the ab plane and 2.30 along c, with a root mean square of 6.44. On their own k-mesh, these sums have 0.31 states per eV and atom at the Fermi level.", "The resistivity times λ is 9.62 × 10⁻¹⁶ Ω m² in the ab plane and 72.1 along c, with a harmonic mean of 13.5."]}, "run_times": {"this_property": ["r²SCAN single point with band energies, 4 runs (5 atoms, 400 k-points): from 25 s (bands at 84 k-points) to 67 s (bands at 320 k-points) on 4 vCPUs (Intel Xeon), summing to 3.1 min.", "r²SCAN single point with band energies (5 atoms, 400 k-points, bands at 452 k-points): 14 s on 16 vCPUs (Intel Xeon).", "BoltzTraP2, band interpolation and Boltzmann transport, 3 runs (5 atoms, 4 bands): from 9 s (84 irreducible k-points) to 15 s (452 irreducible k-points) on 4 vCPUs (Intel Xeon), summing to 35 s.", "Together these used 18 vCPU-minutes."]}}